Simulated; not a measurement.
{"formula": "BaGaSnH", "space_group": "P3m1", "property": "point defect", "of": {"defect": "Ga vacancy"}, "method": {"name": "r²SCAN supercell at one k-point, searched from several starting structures in PBEsol, corrected for its size, and set against HSE06's band edges", "program": "VASP 6.6.1, with our DFT code for the band edges and the permittivity, and pydefect 0.10.1 for the correction"}, "notes": ["The remaining notes are on the crystal's structure and ground state.", "With spin–orbit coupling a gap in r²SCAN is usually too narrow, so it needn't be nearer the real one than the gap without."], "caution": "Some of these results are doubtful; see the notes after them.", "values": {"host_band_gap_eV": 0.82, "stable_charges": [0, -1, -2, -3], "further_charges_may_be_stable": true, "transition_levels": [{"charges": "0/-1", "above_valence_band_eV": null, "below_conduction_band_eV": null}, {"charges": "-1/-2", "above_valence_band_eV": 0.23, "below_conduction_band_eV": 0.59}, {"charges": "-2/-3", "above_valence_band_eV": 0.63, "below_conduction_band_eV": 0.19}], "formation_energy_with_fermi_level_at_valence_band_top_eV": {"0": 2.49, "-1": 2.6, "-2": 2.83, "-3": 3.46}, "formation_energy_with_fermi_level_in_mid_gap_eV": 2.01, "growth_for_these_energies": {"chemical_potentials_from_elements_at_0_K_eV": {"Ga": -0.33}, "in_equilibrium_with": ["solid BaSn from the Materials Project", "solid BaGaSn (structure by analogy)"]}, "opposite_growth": {"chemical_potentials_from_elements_at_0_K_eV": {"Ga": -0.3}, "in_equilibrium_with": ["solid BaSn₂ from the Materials Project", "solid BaGaSn (structure by analogy)", "solid BaGa₄ from the Materials Project"], "adds_to_formation_energy_eV": 0.03}, "unpaired_electrons": {"0": 1, "-1": 2, "-2": 1, "-3": 0}}, "structure": {"cell": {"a": 4.561, "c": 5.387}, "sites": [["Ba", "1a", 0, 0, 0], ["Ga", "1b", "1/3", "2/3", 0.4172], ["Sn", "1c", "2/3", "1/3", 0.5419], ["H", "1b", "1/3", "2/3", 0.0985]], "relaxed_in": "r²SCAN", "starting_structure": "a calculated one from the Materials Project"}, "ground_state": {"method": "r²SCAN", "program": "our DFT code", "energy_above_hull_meV_per_atom": 0, "magnetic_order": "none"}, "notes_on_the_results": {"notes": ["Charges from +1 to −3 were calculated, in a supercell of 48 atoms whose images lie 10.6 Å apart. There, at one mean-value k-point, away from Γ, VASP relaxed nine defect structures with PBEsol, and then, with r²SCAN, the best at each charge that the defect held. A relaxation stops, often at its first step in the second functional, once it is predicted to gain under 4 meV more in the first or 8 meV in the second, and that gain is counted. One that runs out of steps may have up to 50 meV left. The size correction (after Kumagai and Oba) uses a static permittivity of 16 to 22 by axis. Across a direct gap of only 0.55 eV that permittivity may be too large, and so the correction too small.", "Aligned by the mean electrostatic potential, HSE06's valence-band top lies 0.12 eV below r²SCAN's, and its conduction-band bottom 0.20 eV above r²SCAN's, whose gap is 0.50 eV with the supercell's settings. These values leave out spin–orbit coupling, which narrows the ground state's gap by 0.13 eV. Unless it is said below, a deep level stays put while those edges move, so its depth changes by that edge's shift.", "At a charge of 0 and −1 the hole has a wide orbital made of the band's own states, so that hole's energy is counted from the valence-band top, and moves with it from r²SCAN to HSE06. It isn't clear whether one of its orbitals shifts with a band edge from r²SCAN to HSE06, which leaves its donor level and its acceptor level unsettled.", "At a charge of −3, its nearest H (at first 1.72 Å away) moves about 0.65 Å outwards. At a charge of −2, with one unpaired electron and 43% of the atoms' spin on one Sn, its nearest H (at first 1.72 Å away) moves about 0.7 Å outwards. At a charge of −1, with two unpaired electrons and 56% of the atoms' spin on three Sn, its nearest H (at first 1.72 Å away) moves about 0.6 Å outwards. At a charge of 0, with one unpaired electron and 72% of the atoms' spin on three Sn, its nearest H (at first 1.72 Å away) moves about 0.55 Å outwards.", "By these energies the crystal can't form from H₂ at 1000 K and 1 bar (−0.71 eV for H), so the growth that needs the least of that gas is taken, whether or not it is the best.", "The following capture's numbers are only for information, and aren't settled, since a carrier has a wide orbital, which so small a cell confines. At a charge of −1 the defect can capture an electron from the conduction-band bottom, which frees 0.59 eV. The atoms then move, by 2.7 amu^½ Å in mass-weighted distance, and give 0.12 eV to phonons, so the emission peaks at 0.47 eV. Of that relaxation, 0.03 eV is the correction for the cell's size, mostly for the ions' polarisation beyond it. The motion and its forces are only those within the cell. By the forces that set off that motion, the phonons' mean energy is 22 meV, and so the Huang–Rhys factor is 5.4. That makes the band 0.12 eV wide at half its height in the cold, and 0.19 eV at 300 K. The two states' parabolas cross 0.47 eV up, which is the classical barrier to capture without light. Any error in HSE06's gap passes into these energies.", "That near the conduction-band bottom, and at so high a charge, (−2/−3) may not lie in the gap at all, given the error of the correction for the cell's size.", "These numbers aren't settled, and are only for information. Counted from the valence-band top, the runs put the level (0/−1) at 0.11 eV.", "With the Fermi level at the valence-band top, the formation energy is 3.19 eV at a charge of +1. By these runs that charge is never stable, and in a larger cell the defect may not keep it.", "The level (−2/−3) lies inside r²SCAN's own conduction band, and would leave the gap if it moved with that edge to HSE06's. The charge −1 is stable by only 0.06 eV, which is within this method's error, so it may not be stable at all. Each charge's spin was chosen at a k-point that splits degenerate levels, and in PBEsol unless another came close there, so a higher one may be the true one.", "The remaining notes are on the crystal's structure and ground state.", "At its size, the gap in r²SCAN is typically 20 to 40% too narrow, by our tests, and can be under half the real one."], "on_the_method": {"known_error": "This sort of defect wasn't checked systematically, but donors' levels deeper than 0.1 eV were 0.4 eV from measured ones on average, and anion vacancies' 0.6 eV; formation energies were 0.5 eV off for Schottky and Frenkel pairs, nearly all in halides, and a like calculation of neutral oxygen vacancies was 0.8 eV off."}}, "run_times": {"this_property": ["Our DFT code, r²SCAN single point (4 atoms, 5×5×5 k-mesh): 6 s on 4 vCPUs (Intel Xeon).", "Our DFT code, HSE06 single point (4 atoms, 144 k-points): 18 s on 16 vCPUs (Intel Xeon).", "Our DFT code, r²SCAN single point with band energies (4 atoms, 243 k-points, bands at 4 k-points): 8 s on 4 vCPUs (Intel Xeon).", "Our DFT code, r²SCAN DFPT Γ-point phonons, permittivity and Born charges with their ground state (4 atoms, 448 k-points, 1,183-point k-mesh for the density and further k-points of its own for the field's response): 34 s on 16 vCPUs (AMD EPYC).", "pydefect, finite-size charge corrections, 13 runs: 2 to 3 s each on 4 vCPUs (Intel Xeon), summing to 28 s.", "Its runs, timed or not, include those on the perfect crystal, and any on an element, but not those behind its hull of competing phases."]}}